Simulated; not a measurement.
{"formula": "GeS", "space_group": "I4/m", "property": "refractive index and optical absorption", "method": {"name": "r²SCAN+rVV10 by independent particles, moved to HSE06's gap, without excitons, local fields, phonons or spin–orbit coupling", "program": "dft", "known_error": "In our tests on 54 crystals with direct gaps over 1.2 eV, it missed the refractive index measured below the gap by 3% on average, while Abbe numbers were about a quarter too high, and absorption near the edge was often only half the measured."}, "notes": ["Local fields would lower the index and the absorption most for light polarised perpendicular to its chains.", "The onsets share the error of HSE06's gap. In our tests on 150 semiconductors to which it gave 1 to 4 eV, HSE06 missed the measured gap by 0.3 eV on average, and was up to about 1 eV too narrow in ionic ones.", "Coordinates of k are in the reciprocal axes of the conventional cell.", "The remaining notes are on the crystal's structure and ground state.", "The gap in r²SCAN+rVV10 is typically 20 to 30% too narrow, by our tests."], "values": {"refractive_index_at_long_wavelengths": 2.84, "electronic_permittivity": 8.08, "refractive_index_at_589_nm": 3.25, "refractive_index_at_589_nm_by_polarisation": {"across c": 3.36, "along c": 3.01}, "birefringence_at_long_wavelengths": 0.163, "birefringence_at_589_nm": 0.358, "abbe_number": null, "onset_of_direct_absorption_at_1_per_μm_eV": 2.27, "onset_above_band_gap_eV": 0.39, "onset_of_direct_absorption_at_10_per_μm_eV": 2.62, "direct_absorption_at_589_nm_per_μm": 0, "efficiency_of_an_ideal_solar_cell_0.5_μm_thick_by_direct_absorption_percent": 13.7}, "measured": ["Measured on GeS (Pnma): electronic permittivity 14.8 (along c).", "Measured on GeS (Pnma): refractive index 3.48 (at 589 nm).", "Measured on GeS (Pnma): refractive index 3.5 (single crystal, 298 K, zero-frequency limit, electronic part only).", "Measured on GeS (Pnma): refractive index 3.267 (at 589 nm)."], "structure": {"cell": {"a": 10.664, "c": 3.462}, "sites": [["Ge", "8h", 0.1127, 0.2171, 0], ["S", "8h", 0.1379, 0.6625, 0]], "relaxed_in": "r²SCAN+rVV10", "starting_structure": "a calculated one from the Alexandria database"}, "ground_state": {"method": "r²SCAN+rVV10", "program": "dft", "energy_above_hull_meV_per_atom": 120, "magnetic_order": "none"}, "notes_on_the_results": {"notes": ["Every transition is moved up by 0.48 eV, which makes the least direct gap 2.24 eV, as in HSE06. The band gap in HSE06 is 1.87 eV, and without phonons nothing is absorbed between the two.", "The transition across r²SCAN+rVV10's least direct gap, at a point near k = (0.42, 0.07, 0.33), is weak: its Kane energy 2|p|²/m is 0.11 eV, as a mean over polarisations (0.17 across c and 0.01 along c). The first transition at that point whose mean Kane energy is 1 eV or more lies 1.08 eV higher.", "The polarisations' onsets lie close together: their spread, from where one reaches 1 per μm to where all do, is 0.01 eV.", "Up to 9 eV, the mean ε₂, smoothed by 0.1 eV, has peaks of 12 at 4.4 eV, 11 at 5.4 eV and 10 at 6.5 eV.", "The mean index rises by 0.3544 from 656 to 486 nm, for an Abbe number of 6.4, which doesn't count, since the crystal absorbs at or near those wavelengths.", "Sunlight (AM1.5G) offers 17.6 mA/cm² above the band gap of 1.87 eV, of which a film 500 nm thick on a mirror, with no reflection at its front, absorbs 9.5 by direct transitions. With only the radiative loss of a perfect absorber with that gap, a film's efficiency would be 13.7%. With so indirect a gap a real film also absorbs with a phonon's help, as silicon does, and could be far more efficient.", "The remaining notes are on the crystal's structure and ground state.", "Another structure of this formula, a measured one (COD 2107064) in space group Pnma, whose strongest bonds, judged by their lengths, form layers, lies 100 meV per atom below the crystal."]}, "run_times": {"this_property": ["HSE06 single point with band energies (8 atoms, 81 k-points, bands at 9 k-points): 14 s on 16 vCPUs (AMD EPYC).", "r²SCAN+rVV10 single point with independent-particle optics (8 atoms, 81 k-points, 77 bands, k·p interpolation between the k-points): 20 s on 4 vCPUs (AMD EPYC).", "r²SCAN+rVV10 single point with independent-particle optics (8 atoms, 81 k-points, 1 k-point for the optics, 15 empty bands): 26 s on 4 vCPUs (Intel Xeon).", "Together these used 6.8 vCPU-minutes."]}}